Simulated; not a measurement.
{"formula": "Ta9VO25", "space_group": "I-4", "property": "dielectric response", "method": {"name": "r²SCAN perturbation theory, at 0 K", "program": "dft", "known_error": "In our tests against measurements, in r²SCAN, electronic permittivities under 5, in transition metals' compounds, were typically 10% off (4 crystals), and static ones over 40 were from 6 to 130% too high, the largest worst (8, mostly measured at room temperature)."}, "notes": ["The indices and the reflectance, at normal incidence, hold well below the gap and above the vibrations, and the polarisability is by Clausius and Mossotti's relation. A single permittivity is a mean over directions, and the single index and the reflectance follow from the mean electronic permittivity. The principal indices are listed lowest first, and the birefringence is their spread.", "Tensors have x along a and y in the plane of a and b, and a Born tensor is that of the atom at its site's listed position, with a row for each direction of the field. An element's sites are numbered in the structure's order.", "The listed frequencies are harmonic, at Γ and transverse, with each degenerate set given once. Stability away from Γ wasn't calculated.", "The static permittivity is for a cell that keeps its shape, so it leaves out any part from a piezoelectric strain.", "The values leave out spin–orbit coupling.", "The remaining notes are on the crystal's structure and ground state.", "In our tests on thirteen oxides of pentavalent V, the gap in r²SCAN was from 13% narrower than the measured one to 30% wider, and more often wider."], "values": {"static_permittivity": 41.9, "electronic_permittivity": 4.73, "ionic_permittivity": 37.2, "refractive_index": 2.17, "principal_refractive_indices": [2.118, 2.203, 2.203], "birefringence": 0.085, "reflectance_below_the_gap": 0.137, "electronic_polarisability_Å3_per_formula_unit": 62.7, "static_permittivity_tensor": [[34.8, 0, 0], [0, 34.8, 0], [0, 0, 56.2]], "electronic_permittivity_tensor": [[4.85, 0, 0], [0, 4.85, 0], [0, 0, 4.48]], "born_charges_e": [{"site": "Ta1", "mean": 8.88, "tensor": [[8.39, 0.42, 0], [-0.42, 8.39, 0], [0, 0, 9.87]]}, {"site": "Ta2", "mean": 7.33, "tensor": [[8.24, -0.45, -0.02], [-0.81, 7.03, 0.01], [-0.3, -0.09, 6.72]]}, {"site": "Ta3", "mean": 7.31, "tensor": [[7.32, 1.25, -0.06], [0.99, 7.98, 0.13], [-0.11, -0.6, 6.63]]}, {"site": "V", "mean": 4.68, "tensor": [[5.27, -1.26, 0], [1.26, 5.27, 0], [0, 0, 3.49]]}, {"site": "O1", "mean": -3.47, "tensor": [[-1.41, -0.06, 0], [0.06, -1.41, 0], [0, 0, -7.59]]}, {"site": "O2", "mean": -2.78, "tensor": [[-5.25, 1.8, 0.02], [1.85, -2.08, -0.01], [-0.26, 0.14, -0.99]]}, {"site": "O3", "mean": -2.84, "tensor": [[-2.28, -2.15, 0], [-1.84, -5.23, 0.01], [0.06, 0.07, -1.01]]}, {"site": "O4", "mean": -2.52, "tensor": [[-3.88, 2.23, -1.17], [1.84, -2.22, 0.86], [-0.8, 0.72, -1.45]]}, {"site": "O5", "mean": -2.98, "tensor": [[-1.54, -0.3, -0.01], [-0.34, -2.3, -0.03], [0.02, 0.05, -5.11]]}, {"site": "O6", "mean": -2.98, "tensor": [[-2.32, 0.29, 0.08], [0.31, -1.6, -0.12], [0.14, -0.01, -5.02]]}, {"site": "O7", "mean": -3.07, "tensor": [[-2.22, -2.39, -0.04], [-2.17, -5.77, -0.05], [0.04, 0.15, -1.21]]}], "infrared_active_frequencies_cm-1": [28, 60, 78, 83, 93, 103, 124, 136, 151, 166, 169, 172, 180, 195, 210, 217, 223, 232, 239, 242, 251, 257, 259, 263, 271, 274, 286, 305, 315, 323, 356, 370, 398, 410, 411, 447, 458, 467, 485, 510, 522, 542, 653, 661, 676, 696, 733, 738, 861, 904, 1008, 1022], "permittivity_that_each_adds": [10.6, 0.15, 0.0, 1.38, 0.01, 0.02, 1.01, 1.05, 0.1, 0.01, 5.57, 0.56, 1.32, 0.09, 0.9, 0.47, 3.81, 2.42, 0.05, 1.28, 0.89, 0.15, 0.03, 0.22, 0.09, 0.01, 0.07, 0.08, 0.02, 0.66, 0.01, 0.0, 0.0, 0.01, 0.16, 0.02, 0.4, 0.11, 0.0, 0.0, 1.38, 0.34, 0.0, 0.01, 0.48, 0.03, 0.02, 0.97, 0.24, 0.01, 0.0, 0.0], "other_optical_frequencies_cm-1": [57, 82, 102, 111, 149, 178, 185, 235, 240, 250, 276, 277, 287, 341, 362, 412, 443, 477, 523, 653, 656, 914, 952, 1030], "highest_polar_longitudinal_frequency_cm-1": 1023}, "structure": {"cell": {"a": 15.733, "c": 3.828}, "sites": [["Ta", "2a", 0, 0, 0], ["Ta", "8g", 0.1033, 0.2201, 0.9982], ["Ta", "8g", 0.1184, 0.6764, 0.997], ["V", "2c", 0, 0.5, 0.25], ["O", "2b", 0, 0, 0.5], ["O", "8g", 0.0113, 0.7211, 0.9953], ["O", "8g", 0.0521, 0.1157, 0], ["O", "8g", 0.0562, 0.4274, 0.4887], ["O", "8g", 0.1128, 0.2524, 0.4973], ["O", "8g", 0.1475, 0.6585, 0.5023], ["O", "8g", 0.1766, 0.7833, 0.0066]], "relaxed_in": "r²SCAN", "starting_structure": "a calculated one from the Materials Project"}, "ground_state": {"method": "r²SCAN", "program": "dft", "energy_above_hull_meV_per_atom": 0, "magnetic_order": "none"}, "notes_on_the_results": {"notes": ["Of the 37.2 that the ions add to the mean permittivity, 10.6 comes from the vibration at 28 cm⁻¹ (kinetic energy 95% Ta), 5.57 from that at 169 cm⁻¹ (48% Ta and 46% O) and 3.81 from that at 223 cm⁻¹ (58% O and 40% Ta). The polar vibrations' mean frequency, weighted by what each adds and taken over inverse squares, is 50 cm⁻¹.", "The lowest optical vibration's kinetic energy is 95% Ta, and the highest one's 97% O."]}, "run_times": {"this_property": ["r²SCAN DFPT Γ-point phonons, permittivity and Born charges with their ground state (35 atoms, 24 k-points, 160-point k-mesh for the field's response in a reduced basis): 72 min on 16 vCPUs (AMD EPYC)."]}}